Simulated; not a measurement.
{"formula": "La6PtAu5", "space_group": "Immm", "property": "orbital make-up of the electronic states", "method": {"name": "r²SCAN, with Löwdin's projections of the states", "program": "our DFT code", "known_error": "In our tests on 61 crystals, our DFT code and VASP agreed within 0.05 eV on a centre and 1 point on a share nine times in ten, but another choice of orbitals often changes a share by 10 to 60% of itself, and typically moves a centre by 0.1 eV, or by 0.3 for an early metal's d and 0.7 for a metal's p."}, "notes": ["Our DFT code projects the states on free atoms' orbitals, made orthogonal by Löwdin's method, and our own script averages over energy, so counts and shares are approximate.", "A shell's centre is the mean energy of the middle 80% of its filled states, over all its element's atoms, and its marks are the means around their 10% and 90% points. Its count includes its share of the bonds, so a formally empty shell has one too.", "Energies are from the Fermi level, and states are counted down to −12 eV, or −17 for La 5d. A shell may have gaps between its marks, so its centre is a mean and needn't be a level. Weight in a distant band can pull a mark far out, and the centre too.", "Densities of states are of both spins, and are converged to about 5%, except beside narrow peaks and in dips. Those at the Fermi level are averaged over about 0.1 eV, so beside a steep edge they take in its tail.", "The rest of the states lies in shells that aren't named, such as most elements' outer s, or in no orbital, as between the atoms. Most metals' empty p shells aren't projected on, so their neighbours' counts and shares take in part of that weight.", "The d shell of La is wide enough to take in part of the neighbours' states, so its weight in the filled states and at the Fermi level can be too high.", "The f shell of La is empty in the free atom, so its count is mixed in from other states, and its weight in the filled states and at the Fermi level depends much on the projection.", "These states are calculated without spin–orbit coupling, which would split Au 5d and Pt 5d."], "values": {"filled_shells": {"La 5d": {"electrons_per_atom": 2.2, "centre_eV": -2.46, "lower_mark_eV": -5.3, "upper_mark_eV": -0.2}, "La 4f": {"electrons_per_atom": 0.2, "centre_eV": -2.15, "lower_mark_eV": -5.0, "upper_mark_eV": -0.1}, "Pt 5d": {"electrons_per_atom": 8.9, "centre_eV": -3.32, "lower_mark_eV": -3.9, "upper_mark_eV": -2.8}, "Au 5d": {"electrons_per_atom": 9.6, "centre_eV": -4.85, "lower_mark_eV": -5.3, "upper_mark_eV": -4.1}}, "states_at_the_fermi_level_per_eV_per_atom": 0.79, "mean_states_per_eV_per_atom_in_ranges_from_the_fermi_level": {"−1.5 to 0 eV": 0.57, "−0.3 to 0 eV": 0.83, "0 to 0.3 eV": 0.81, "0 to 1.5 eV": 1.26}, "shares_at_the_fermi_level_percent": {"La 5d": 60, "La 4f": 8, "Au 5d": 5, "Pt 5d": 2, "the rest": 24}, "states_at_the_fermi_level_per_eV_per_atom_of_its_element": {"La 5d": 0.95, "La 4f": 0.13, "Pt 5d": 0.2, "Au 5d": 0.1}}, "structure": {"cell": {"a": 5.275, "b": 7.521, "c": 15.961}, "sites": [["La", "4g", 0, 0.2398, 0], ["La", "8l", 0, 0.2562, 0.3389], ["Pt", "2b", 0, 0.5, 0.5], ["Au", "2c", 0.5, 0.5, 0], ["Au", "4i", 0, 0, 0.1809], ["Au", "4j", 0.5, 0, 0.3339]], "relaxed_in": "r²SCAN", "starting_structure": "a calculated one from the Alexandria database"}, "ground_state": {"method": "r²SCAN", "program": "our DFT code", "energy_above_hull_meV_per_atom": 75, "magnetic_order": "none"}, "notes_on_the_results": {"notes": ["Within 1.5 eV of the Fermi level the density of states, per eV and atom and averaged over about 0.1 eV, is highest (2.39) at the upper end of that range. Within 1.5 eV of the Fermi level it is lowest (0.20) at the lower end of that range."]}, "run_times": {"this_property": ["Our DFT code, r²SCAN single point with density of states (12 atoms, 7×7×7 k-mesh, 13×13×13 k-mesh for the density of states): 2.8 min on 16 vCPUs (Intel Xeon)."]}}